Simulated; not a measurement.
{"formula": "NaNb3O8", "space_group": "Ibam", "property": "surface energy and band edges", "of": {"face": "(0 1 1)", "termination": "O, with O at 0.82 Å beneath it as cut"}, "method": {"name": "r²SCAN on a slab, with HSE06 for the band edges that are marked so", "program": "dft", "known_error": "In our tests on ten faces, ionisation energies were on average 0.4 eV off in HSE06 and 0.8 in r²SCAN, and up to 1.1 and 1.7 too low (MgO), and seven faces' affinities 0.3 and 0.4 eV off on average, and up to 0.9 and 1.2; the surface energy is untested."}, "notes": ["The cut isn't flat, but goes round some atoms.", "The cut breaks 17.4 Nb–O (2.07 to 2.39 Å) and 8.7 Na–O (2.46 to 2.65 Å) bonds per nm², for the two new faces together.", "The slab is bare and stoichiometric. A learned potential (PET-OMat) chose its cut and starting positions, from which r²SCAN relaxed it, with its middle held. A reconstruction may have been missed.", "The remaining notes are on the crystal's structure and ground state.", "A real form can lie above another if it is made at high pressure or temperature. DFT can also misrank two forms, as r²SCAN puts rutile above anatase, and hcp Co above bcc.", "The gap in r²SCAN is typically 20 to 30% too narrow, by our tests."], "caution": "Some of these results are doubtful; see the notes after them.", "values": {"surface_energy_J_per_m2": 0.86, "ionisation_energy_eV": 8.3, "electron_affinity_eV": 5.53, "ionisation_energy_hse06_eV": 9.09, "electron_affinity_hse06_eV": 5.3, "gap_at_face_eV": 2.77, "tensile_surface_stress_averaged_over_directions_N_per_m": 2.8, "outer_atoms_move_out_from_slab_middle_A": {"O": 0.18}}, "structure": {"cell": {"a": 7.35, "b": 10.272, "c": 7.089}, "sites": [["Na", "4a", 0, 0, 0.25], ["Nb", "4b", 0.5, 0, 0.25], ["Nb", "8j", 0.2467, 0.2371, 0], ["O", "8j", 0.0183, 0.1653, 0], ["O", "8j", 0.1038, 0.5789, 0], ["O", "16k", 0.1992, 0.3619, 0.1995]], "relaxed_in": "r²SCAN", "starting_structure": "a measured one from the Crystallography Open Database", "slab": {"atoms": 72, "thickness_A": 17.5, "surface_cell": {"a": 7.24, "b": 7.24, "gamma": 119.0}}}, "ground_state": {"method": "r²SCAN", "program": "dft", "energy_above_hull_meV_per_atom": 13, "magnetic_order": "none"}, "notes_on_the_results": {"notes": ["Relaxing moves O atoms by up to 1.1 Å, so the values are of a face that has rearranged, and may no longer end as it was cut.", "Another cut of this face gives 0.91 J/m².", "The remaining notes are on the crystal's structure and ground state.", "The crystal lies 13 meV per atom above another structure of this formula, one built by analogy with a form of LiNb₃O₈, in space group P2_1/c."]}, "run_times": {"this_property": ["The learned potential PET-OMat, first guess at the structure, which DFT may not use (24 atoms): 14 s on 4 vCPUs (AMD EPYC).", "The learned potential PET-OMat, screening and relaxations of candidate slabs, 3 runs (at most 128 atoms): from 1.9 min (1 face) to 14 min (13 faces) on 16 vCPUs (Intel Xeon), summing to 19 min.", "r²SCAN relaxation in a fixed cell, 8 runs (9 k-points, cell with vacuum): from 13 s (48 atoms, 8 steps) to 92 s (72 atoms, 7 steps) on 16 vCPUs, summing to 5.3 min.", "r²SCAN single point, 10 runs (cell with vacuum): from 12 s to 41 s (both of those: 72 atoms, 9 k-points) on 16 vCPUs, summing to 4.2 min.", "r²SCAN single point, 6 runs: from 23 s (24 atoms, 45 k-points) to 48 s (48 atoms, 4 k-points, cell with vacuum) on 4 vCPUs (Intel Xeon), summing to 3.5 min.", "r²SCAN single point with band energies, 4 runs (9 k-points, cell with vacuum): from 22 s (72 atoms, bands at 20 k-points) to 70 s (72 atoms, bands at 13 k-points) on 16 vCPUs, summing to 3.1 min.", "r²SCAN single point with band energies, 2 runs (24 atoms, bands at 1 k-point): 18 s (45 k-points) and 31 s (3×3×3 k-mesh) on 4 vCPUs (Intel Xeon).", "HSE06 single point with band energies (24 atoms, 45 k-points, bands at 4 k-points): 17 s on 16 vCPUs (AMD EPYC).", "HSE06 single point, 4 runs (4 k-points, cell with vacuum): from 22 s (48 atoms) to 92 s (72 atoms) on 16 vCPUs, summing to 3.9 min.", "Together these used 9.8 vCPU-hours.", "These runs were for 4 cuts of its faces together."]}}